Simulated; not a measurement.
{"molecule": "ZrOI2", "what": "How diiodooxozirconium ionises, takes up an electron and breaks into ions, in the gas", "formula": "I2OZr", "about": "Each species is calculated as one molecule in vacuum, in its lowest form found. Molecules are chosen to fill series, and some have never been made.", "series": ["The ions of MOI2, in the gas", "The ions of Zr(O)X2, in the gas", "The ions of ZrOIₙ, in the gas", "Ions by the loss of O from MOI2, in the gas", "Ions by the loss of O from Zr(O)X2, in the gas", "Ions by the loss of O from ZrOIₙ, in the gas", "Ions by the loss of I from MOI2, in the gas", "Ions by the loss of X from Zr(O)X2, in the gas"], "method": {"program": "PySCF 2.15.1, with density fitting. Our own code converges most of its orbitals, by direct minimisation, moves the atoms, and does some of its sums in a faster order.", "structures": "Relaxed in ωB97X-D3(BJ) and def2-TZVP (def2-SVP on C and H past 12 atoms), with core potentials beyond Kr, and with diffuse s and p functions for an anion. Differences of its forces gave the harmonic vibrations. Hirshfeld's charges and spins rest on spherical, spin-restricted Hartree–Fock atoms in their ground configurations, with fractional fillings.", "search": "A neutral's shapes, conformers and spins were searched with the learned potential OrbMol-v2, and then with DFT. Each ion was relaxed in its likely spins, first in def2-SVP, from the neutral's structure, from forms that the potential proposed and, with up to 8 atoms, from stretched and bent ones. It's the lowest form that any start reached, even if its bonds changed. Other isomers weren't searched for, and may lie lower.", "energies": "Differences of single points on those structures, with all electrons and scalar relativity (X2C), in x2c-TZVPPall with diffuse s, p and d functions (on H, x2c-TZVPall with a diffuse s). Each electronic state is the lowest found in ωB97X-D3(BJ), and the other methods start from it. Open shells are unrestricted, and so is a singlet where that was found to lower it. The main method is ωB97M-V, whose VV10 term is added after convergence, and B2GP-PLYP is a double hybrid. Each species has the spin that is lowest in ωB97M-V, unless all three other functionals put another lower. PBE0, and r²SCAN more so, tend to spread a hole or an extra electron too widely, which makes such ions too stable. An anion counts only if it holds its electron, in ωB97M-V and at its own structure, since the energy of one that doesn't depends on the basis.", "CCSD(T)": "On BHandHLYP's determinant of the same state, in x2c-QZVPPall with diffuse s to f functions (on H, x2c-TZVPPall with diffuse s and p). The empty orbitals are cut to the natural ones with fillings over about 10⁻⁴, and MP2 adds the rest. The valence is correlated, with the outer core of groups 1 to 12 and the filled d shell of groups 13 and 14. It isn't extrapolated to a complete basis.", "shared_terms": "Every method's value includes the same spin–orbit shift, from two-component X2C with Boettger's screening, in a split-valence basis, with 30% exact and 70% non-collinear Slater exchange, whose spin part is scaled where a transition metal's spin would otherwise change. In tests that scaling itself lowered a state by up to 0.14 eV (2% of an ionisation energy), and which states had it isn't recorded. The shift can also miss much of a degenerate level's lowering, which matters most in small radicals of heavy metals. Adiabatic values and thresholds are for 0 K, with the same unscaled zero-point energies. Vertical ones have none. An affinity is positive where the anion lies below the neutral.", "neutrals_whose_search_was_refined_in_PBE0-D3(BJ)_in_dft": ["ZrI2"]}, "checks_against_measurements": ["On 24 measured vertical ionisation energies of transition metals' compounds (d⁰ and d¹⁰ halides and oxides, metallocenes and two carbonyls), ωB97M-V is off by a mean of 0.22 eV (2.3%), which passes the limit of 5% that was set beforehand, as do its trends. It had no case like this one, so this counts as unchecked.", "On 23 measured adiabatic ionisation energies of transition metals' compounds (small oxides, carbonyls, Cp compounds and three monofluorides), ωB97M-V is off by a mean of 0.22 eV (2.9%), which passes the limit of 5% that was set beforehand, as do its trends. It had no case like this one, so this counts as unchecked.", "On 36 measured adiabatic electron affinities of transition metals' compounds (mostly oxides and carbonyls, with only two halides), ωB97M-V is off by a mean of 0.20 eV (9.8%), which passes the limit of 12% that was set beforehand, as do its trends. It had no case like this one, so this counts as unchecked.", "On 14 measured vertical detachment energies (two thirds of them of metal halides' closed-shell anions), ωB97M-V is off by a mean of 0.13 eV (2.7%), but that is too few to judge. It gave no value for 1 more. Its mean signed error is -2.0%, and its largest is 0.22 eV. Its differences between related molecules are 17% off, and 5 of the 5 that are clearly not zero have the right sign. The other methods' mean errors are PBE0-D3(BJ) 11.1% on 14, r²SCAN-D4 15.0% on 14, B2GP-PLYP-D3(BJ) 5.4% on 14, CCSD(T) 1.2% on 14.", "On 16 measured thresholds of dissociative ionisation (of halomethanes, three hydrides and three carbonyls), ωB97M-V is off by a mean of 0.25 eV (2.1%), which passes the limit of 3% that was set beforehand, as do its trends. It had no case like this one, so this counts as unchecked.", "Vertical affinities and the other thresholds have no check of their own."], "check_of_the_search": "120 of these molecules, of up to 25 atoms, were drawn at random and calculated again from other starts, with twice the search. Of 63 main-group ones, 59 kept their ionisation energies and adiabatic affinity within 0.05 eV (about 0.5% of an ionisation energy), and in 1 a value changed by over 0.2 eV or only one search found the ion. Of 57 with a transition metal, 54 kept their ionisation energies and adiabatic affinity within 0.05 eV (about 0.5% of an ionisation energy), and in none a value changed by over 0.2 eV or only one search found the ion.", "check_in_a_second_code": "Psi4 1.11 repeated ωB97M-V's single points for 56 small molecules drawn at random, from its own first guess and with no search for the electronic state. Of 99 adiabatic ionisation energies and affinities, 88 agree within 0.02 eV (about 0.2% of an ionisation energy, or 1% of an affinity), and 9 differ by over 0.1 eV. In 8 of those Psi4's total energies are the higher, as they would be if it stopped in a higher state. The median difference is 0.3 meV. ", "doubts": ["ωB97X-D3(BJ)'s bonds from iodine to heavy atoms are often 1 to 2% shorter than PBE0-D3(BJ)'s, and probably too short and stiff. We estimate that this lowers every method's vertical affinity and detachment energy by about 0.05 eV for each iodine, and by up to 0.3 eV (10 to 17%) in SnI4.", "Some of these results are doubtful; see the notes after them."], "ionisation": {"vertical_ionisation_energy": {"eV": {"ωB97M-V": 9.9, "PBE0-D3(BJ)": 9.53, "r²SCAN-D4": 9.36, "B2GP-PLYP-D3(BJ)": 9.78, "CCSD(T)": 9.84}, "agreement": "They agree on its sign, and span 0.54 eV (5% of ωB97M-V's).", "of_which_eV": {"spin–orbit": -0.18}}, "adiabatic_ionisation_energy": {"eV": {"ωB97M-V": 9.22, "PBE0-D3(BJ)": 9.06, "r²SCAN-D4": 9.05, "B2GP-PLYP-D3(BJ)": 9.11, "CCSD(T)": 9.25}, "agreement": "They agree on its sign, and span 0.20 eV (2% of ωB97M-V's).", "of_which_eV": {"zero-point": 0.01, "spin–orbit": -0.07}}, "the_ion's_relaxation_from_the_neutral's_structure_in_ωB97M-V_eV": -0.8, "the_orbital_that_is_emptied_in_ωB97M-V": {"percent_on": {"I 5p": 93, "O 2p": 5}, "rms_radius_Å": 2.0, "without_that_electron_it_is_a": "doublet"}}, "attachment": {"vertical_electron_affinity": {"eV": {"ωB97M-V": 2.08, "PBE0-D3(BJ)": 2.09, "r²SCAN-D4": 2.11, "B2GP-PLYP-D3(BJ)": 2.0, "CCSD(T)": 2.05}, "agreement": "They agree on its sign, and span 0.11 eV (5% of ωB97M-V's).", "of_which_eV": {"spin–orbit": -0.01}}, "adiabatic_electron_affinity": {"eV": {"ωB97M-V": 2.3, "PBE0-D3(BJ)": 2.29, "r²SCAN-D4": 2.34, "B2GP-PLYP-D3(BJ)": 2.22, "CCSD(T)": 2.3}, "agreement": "They agree on its sign, and span 0.12 eV (5% of ωB97M-V's).", "of_which_eV": {"zero-point": 0.01, "spin–orbit": -0.01}}, "anion's_vertical_detachment_energy": {"eV": {"ωB97M-V": 2.34, "PBE0-D3(BJ)": 2.34, "r²SCAN-D4": 2.35, "B2GP-PLYP-D3(BJ)": 2.22, "CCSD(T)": 2.27}, "agreement": "They agree on its sign, and span 0.13 eV (6% of ωB97M-V's).", "of_which_eV": {"spin–orbit": -0.02}}, "the_ion's_relaxation_from_the_neutral's_structure_in_ωB97M-V_eV": -0.21, "the_extra_electron's_orbital_in_the_relaxed_anion_in_ωB97M-V": {"percent_on": {"Zr 4d": 69, "Zr 5s": 26}, "rms_radius_Å": 1.7, "without_that_electron_it_is_a": "singlet"}}, "breaking": {"a_threshold_is": "The least energy that an electron has to bring, for two parts at rest in their lowest forms. An ion can appear later than that, since no barrier or rate of breaking is calculated, and attachment happens only at the molecule's resonances, which aren't calculated either. A negative threshold means that the step gives out energy. To break a bond into neutrals or an ion pair, an electron usually has to excite the molecule first, which can take several eV more than the energy given. Only the breaks that are listed were calculated, and another, such as one within a ligand or the loss of H2 or HX, may need less.", "breaks": [{"parts": [{"species": "ZrI2", "name": "zirconium diiodide", "spins": {"ZrI2": "triplet", "ZrI2⁺": "doublet", "ZrI2⁻": "doublet"}, "in_ωB97M-V_eV": {"adiabatic ionisation energy": 7.07, "adiabatic electron affinity": 1.75}}, {"species": "O", "name": "oxygen atom", "spins": {"O": "triplet", "O⁺": "quartet", "O⁻": "doublet"}, "in_ωB97M-V_eV": {"adiabatic ionisation energy": 13.79, "adiabatic electron affinity": 1.47}}], "thresholds": [{"bond dissociation energy at 0 K": "ZrOI2 → ZrI2 + O", "eV": {"ωB97M-V": 7.57, "PBE0-D3(BJ)": 7.41, "r²SCAN-D4": 7.61, "B2GP-PLYP-D3(BJ)": 7.75, "CCSD(T)": 7.75}, "agreement": "They agree on its sign, and span 0.34 eV (4% of ωB97M-V's).", "of_which_eV": {"zero-point": -0.08, "spin–orbit": -0.01}}, {"dissociative ionisation": "e⁻ + ZrOI2 → ZrI2⁺ + O + 2 e⁻", "eV": {"ωB97M-V": 14.64, "PBE0-D3(BJ)": 14.39, "r²SCAN-D4": 14.57, "B2GP-PLYP-D3(BJ)": 14.67, "CCSD(T)": 14.75}, "agreement": "They agree on its sign, and span 0.36 eV (2% of ωB97M-V's).", "of_which_eV": {"zero-point": -0.07, "spin–orbit": -0.03}, "dissociation_energy_of_ZrOI2⁺_into_these_in_ωB97M-V_eV": 5.42}, {"dissociative ionisation": "e⁻ + ZrOI2 → ZrI2 + O⁺ + 2 e⁻", "eV": {"ωB97M-V": 21.36, "PBE0-D3(BJ)": 21.24, "r²SCAN-D4": 21.3, "B2GP-PLYP-D3(BJ)": 21.4, "CCSD(T)": 21.25}, "agreement": "They agree on its sign, and span 0.16 eV (1% of ωB97M-V's).", "of_which_eV": {"zero-point": -0.08, "spin–orbit": -0.01}, "dissociation_energy_of_ZrOI2⁺_into_these_in_ωB97M-V_eV": 12.14}, {"dissociative attachment": "e⁻ + ZrOI2 → ZrI2⁻ + O", "eV": {"ωB97M-V": 5.82, "PBE0-D3(BJ)": 5.92, "r²SCAN-D4": 6.1, "B2GP-PLYP-D3(BJ)": 6.16, "CCSD(T)": 6.03}, "agreement": "They agree on its sign, and span 0.34 eV (6% of ωB97M-V's).", "of_which_eV": {"zero-point": -0.08, "spin–orbit": -0.02}, "dissociation_energy_of_ZrOI2⁻_into_these_in_ωB97M-V_eV": 8.12}, {"dissociative attachment": "e⁻ + ZrOI2 → ZrI2 + O⁻", "eV": {"ωB97M-V": 6.1, "PBE0-D3(BJ)": 6.04, "r²SCAN-D4": 6.12, "B2GP-PLYP-D3(BJ)": 6.37, "CCSD(T)": 6.36}, "agreement": "They agree on its sign, and span 0.33 eV (5% of ωB97M-V's).", "of_which_eV": {"zero-point": -0.08, "spin–orbit": -0.01}, "dissociation_energy_of_ZrOI2⁻_into_these_in_ωB97M-V_eV": 8.4}, {"ion pair": "e⁻ + ZrOI2 → ZrI2⁺ + O⁻ + e⁻", "eV": {"ωB97M-V": 13.17, "PBE0-D3(BJ)": 13.02, "r²SCAN-D4": 13.08, "B2GP-PLYP-D3(BJ)": 13.3, "CCSD(T)": 13.36}, "agreement": "They agree on its sign, and span 0.34 eV (3% of ωB97M-V's).", "of_which_eV": {"zero-point": -0.07, "spin–orbit": -0.03}}]}, {"parts": [{"species": "ZrOI", "name": "iodooxozirconium", "spins": {"ZrOI": "doublet", "ZrOI⁺": "singlet", "ZrOI⁻": "singlet"}, "in_ωB97M-V_eV": {"adiabatic ionisation energy": 7.06, "adiabatic electron affinity": 1.62}}, {"species": "I", "name": "iodine atom", "spins": {"I": "doublet", "I⁺": "triplet", "I⁻": "singlet"}, "in_ωB97M-V_eV": {"adiabatic ionisation energy": 10.32, "adiabatic electron affinity": 2.92}}], "thresholds": [{"bond dissociation energy at 0 K": "ZrOI2 → ZrOI + I", "eV": {"ωB97M-V": 3.59, "PBE0-D3(BJ)": 3.62, "r²SCAN-D4": 3.59, "B2GP-PLYP-D3(BJ)": 3.76, "CCSD(T)": 3.64}, "agreement": "They agree on its sign, and span 0.17 eV (5% of ωB97M-V's).", "of_which_eV": {"zero-point": -0.02, "spin–orbit": -0.29}}, {"dissociative ionisation": "e⁻ + ZrOI2 → ZrOI⁺ + I + 2 e⁻", "eV": {"ωB97M-V": 10.64, "PBE0-D3(BJ)": 10.69, "r²SCAN-D4": 10.68, "B2GP-PLYP-D3(BJ)": 10.76, "CCSD(T)": 10.66}, "agreement": "They agree on its sign, and span 0.12 eV (1% of ωB97M-V's).", "of_which_eV": {"zero-point": -0.01, "spin–orbit": -0.3}, "dissociation_energy_of_ZrOI2⁺_into_these_in_ωB97M-V_eV": 1.43}, {"dissociative ionisation": "e⁻ + ZrOI2 → ZrOI + I⁺ + 2 e⁻", "eV": {"ωB97M-V": 13.91, "PBE0-D3(BJ)": 13.98, "r²SCAN-D4": 13.97, "B2GP-PLYP-D3(BJ)": 14.03, "CCSD(T)": 13.89}, "agreement": "They agree on its sign, and span 0.14 eV (1% of ωB97M-V's).", "of_which_eV": {"zero-point": -0.02, "spin–orbit": -0.5}, "dissociation_energy_of_ZrOI2⁺_into_these_in_ωB97M-V_eV": 4.69}, {"dissociative attachment": "e⁻ + ZrOI2 → ZrOI⁻ + I", "eV": {"ωB97M-V": 1.97, "PBE0-D3(BJ)": 2.06, "r²SCAN-D4": 2.05, "B2GP-PLYP-D3(BJ)": 2.23, "CCSD(T)": 1.87}, "agreement": "They agree on its sign, and span 0.36 eV (18% of ωB97M-V's).", "of_which_eV": {"zero-point": -0.03, "spin–orbit": -0.3}, "dissociation_energy_of_ZrOI2⁻_into_these_in_ωB97M-V_eV": 4.27}, {"dissociative attachment": "e⁻ + ZrOI2 → ZrOI + I⁻", "eV": {"ωB97M-V": 0.66, "PBE0-D3(BJ)": 0.65, "r²SCAN-D4": 0.59, "B2GP-PLYP-D3(BJ)": 0.85, "CCSD(T)": 0.7}, "agreement": "They agree on its sign, and span 0.26 eV (39% of ωB97M-V's).", "of_which_eV": {"zero-point": -0.02, "spin–orbit": 0.02}, "dissociation_energy_of_ZrOI2⁻_into_these_in_ωB97M-V_eV": 2.96}, {"ion pair": "e⁻ + ZrOI2 → ZrOI⁺ + I⁻ + e⁻", "eV": {"ωB97M-V": 7.72, "PBE0-D3(BJ)": 7.72, "r²SCAN-D4": 7.67, "B2GP-PLYP-D3(BJ)": 7.84, "CCSD(T)": 7.72}, "agreement": "They agree on its sign, and span 0.17 eV (2% of ωB97M-V's).", "of_which_eV": {"zero-point": -0.01, "spin–orbit": 0.01}}]}], "notes": ["In ωB97M-V the lowest dissociative ionisation here is e⁻ + ZrOI2 → ZrOI⁺ + I + 2 e⁻, at 10.64 eV. It's the lowest in the other methods too.", "In ωB97M-V the lowest dissociative attachment here is e⁻ + ZrOI2 → ZrOI + I⁻, at 0.66 eV. It's the lowest in the other methods too."]}, "structures": [{"species": "ZrOI2", "spin": "singlet", "starts_relaxed": {"by the learned potential": 16, "by DFT": 5}, "in_ωB97X-D3(BJ)": {"parts": [{"part": "Zr", "count": 1, "Hirshfeld_charge_e": 0.76}, {"part": "O", "count": 1, "distances_Å": {"Zr–O": 1.715}, "Hirshfeld_charge_e": -0.43}, {"part": "I", "count": 2, "distances_Å": {"Zr–I": 2.704}, "Hirshfeld_charge_e": -0.16}], "angles_degrees": {"I–Zr–I": [127], "I–Zr–O": [115]}, "zero_point_energy_eV": 0.11, "harmonic_wavenumbers_cm⁻¹": "29 59 160 199 308 1012", "atoms_Å": "Zr 0.000 0.000 0.000; O 0.413 0.806 -1.457; I 2.096 -0.582 1.606; I -2.447 -1.152 0.004"}}, {"species": "ZrOI2⁺", "spin": "doublet", "⟨S²⟩_in_ωB97M-V": 0.76, "starts_relaxed": {"by the learned potential": 20, "by DFT": 9}, "in_ωB97X-D3(BJ)": {"parts": [{"part": "Zr", "count": 1, "Hirshfeld_charge_e": 0.98, "Hirshfeld_spin": 0.01}, {"part": "O", "count": 1, "distances_Å": {"Zr–O": 1.689}, "Hirshfeld_charge_e": -0.35, "Hirshfeld_spin": 0.0}, {"part": "I", "count": 2, "distances_Å": {"Zr–I": 2.733}, "Hirshfeld_charge_e": 0.19, "Hirshfeld_spin": 0.49}], "angles_degrees": {"I–Zr–I": [72], "I–Zr–O": [109]}, "zero_point_energy_eV": 0.116, "harmonic_wavenumbers_cm⁻¹": "101 119 138 201 256 1058", "atoms_Å": "Zr 0.000 0.000 0.000; O 0.552 0.286 -1.571; I 1.551 -1.935 1.149; I -1.430 -2.330 0.038"}}, {"species": "ZrOI2⁻", "spin": "doublet", "⟨S²⟩_in_ωB97M-V": 0.75, "starts_relaxed": {"by the learned potential": 20, "by DFT": 8}, "in_ωB97X-D3(BJ)": {"parts": [{"part": "Zr", "count": 1, "Hirshfeld_charge_e": 0.26, "Hirshfeld_spin": 0.94}, {"part": "O", "count": 1, "distances_Å": {"Zr–O": 1.754}, "Hirshfeld_charge_e": -0.54, "Hirshfeld_spin": 0.0}, {"part": "I", "count": 2, "distances_Å": {"Zr–I": 2.799}, "Hirshfeld_charge_e": -0.36, "Hirshfeld_spin": 0.03}], "angles_degrees": {"I–Zr–I": [129], "I–Zr–O": [115]}, "zero_point_energy_eV": 0.099, "harmonic_wavenumbers_cm⁻¹": "47 48 144 157 260 933", "atoms_Å": "Zr 0.000 0.000 0.000; O 0.254 1.285 -1.166; I 2.181 -0.562 1.661; I -2.531 -1.197 -0.068"}}], "notes_on_the_results": {"doubts": ["CCSD(T) is unsure, since its triples move it by 0.63 eV for e⁻ + ZrOI2 → ZrI2 + O⁺ + 2 e⁻.", "The spin–orbit shift, which is only rough for a transition metal's ions, is 0.50 eV for e⁻ + ZrOI2 → ZrOI + I⁺ + 2 e⁻ (and over 0.3 eV for 1 more threshold).", "The methods disagree on the spin of ZrI2⁻: the quartet is lower in PBE0-D3(BJ) and r²SCAN-D4, by up to 0.13 eV. The relaxed ZrI2⁻ is taken as the doublet in every method.", "In ωB97M-V, ZrOI⁻ is a mixture of spins (⟨S²⟩ is 0.42, against 0.00 for a pure singlet), and no energy is corrected for that."]}, "run_times": ["search over shapes, conformers and spins, with the learned potential OrbMol-v2, 2 runs (3 to 4 atoms): 12 to 13 s each on 4 vCPUs (AMD EPYC).", "ωB97X-D3(BJ) relaxations of a neutral species, with its vibrations, and its single points in four functionals and with spin–orbit coupling, and its ions at that structure, its Hartree–Fock orbitals and its dipole in small fields, in PySCF (4 atoms): 646 s on 8 vCPUs (AMD EPYC).", "CCSD(T) in a quadruple-zeta basis, in PySCF, 12 runs (3 to 4 atoms): 46 to 958 s each on 8 vCPUs (AMD EPYC, Intel Xeon).", "search over the ions' shapes, conformers and spins, with the learned potential OrbMol-v2, 3 runs (3 to 4 atoms): 18 to 22 s each on 4 vCPUs (AMD EPYC, Intel Xeon).", "ωB97X-D3(BJ) relaxations of a cation, with its vibrations, and its single points in four functionals and with spin–orbit coupling, in PySCF (4 atoms): 538 s on 8 vCPUs (AMD EPYC).", "ωB97X-D3(BJ) relaxations of an anion, with its vibrations, and its single points in four functionals and with spin–orbit coupling, in PySCF (4 atoms): 593 s on 8 vCPUs (AMD EPYC).", "ωB97X-D3(BJ) relaxations of a neutral species, with its vibrations, and its single points in four functionals and with spin–orbit coupling, and its ions at that structure, its Hartree–Fock orbitals and its dipole in small fields, in PySCF, 4 runs (1 to 3 atoms): 36 to 1,206 s each on 4 vCPUs (AMD EPYC, Intel Xeon).", "ωB97X-D3(BJ) relaxations of a cation, with its vibrations, and its single points in four functionals and with spin–orbit coupling, in PySCF, 4 runs (1 to 3 atoms): 7 to 429 s each on 4 vCPUs (AMD EPYC, Intel Xeon).", "ωB97X-D3(BJ) relaxations of an anion, with its vibrations, and its single points in four functionals and with spin–orbit coupling, in PySCF, 4 runs (1 to 3 atoms): 10 to 1,132 s each on 4 vCPUs (AMD EPYC, Intel Xeon).", "CCSD(T) in a quadruple-zeta basis, in PySCF, 6 runs (1 atoms): 5 to 45 s each on 4 vCPUs (AMD EPYC)."]}